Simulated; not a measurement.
{"formula": "YAu2Zn", "space_group": "R-3m", "property": "electric field gradients and quadrupole couplings", "method": {"name": "r²SCAN", "program": "dft", "known_error": "These runs use's own PAW data, which differ from the ground state's."}, "notes": ["The gradients are for atoms at rest. Vzz is the tensor's principal value of largest size. A coupling is the size of eQVzz/h, for the isotope's tabulated quadrupole moment Q (Stone, IAEA, INDC(NDS)-0833, 2021).", "Spin–orbit coupling is left out, which can move the gradients at and beside Au. In our tests it moved some heavy elements' by next to nothing, and Bi's in Bi₂Se₃ by over half."], "caution": "Some of these results are doubtful; see the notes after them.", "structure": {"cell": {"a": 4.541, "c": 13.368}, "sites": [["Y", "3a", 0, 0, 0], ["Au", "6c", 0, 0, 0.2242], ["Zn", "3b", 0, 0, 0.5]], "relaxed_in": "r²SCAN", "starting_structure": "a calculated one from the Alexandria database"}, "values": {"sites": {"Y": {"Vzz_1e21_V_per_m2": -1.74, "asymmetry": 0.0}, "Au": {"Vzz_1e21_V_per_m2": 15.6, "asymmetry": 0.0, "Vzz_axis": "along c (towards a neighbouring Y)", "isotope": "197Au", "quadrupole_coupling_size_MHz": 207, "highest_NQR_line_MHz": 103}, "Zn": {"Vzz_1e21_V_per_m2": 5.5, "asymmetry": 0.0, "isotope": "67Zn", "quadrupole_coupling_size_MHz": 16.2, "highest_NQR_line_MHz": 4.87}}}, "ground_state": {"method": "r²SCAN", "program": "dft", "energy_above_hull_meV_per_atom": 48, "magnetic_order": "none"}, "notes_on_the_results": {"notes": ["By Löwdin's projections in the DFT code, Au's d orbitals hold 9.67 electrons, and dxy + dx²−y² − (dxz + dyz)/2 − dz² is 0.00, with z along the axis of Vzz. These counts move charge from anions to cations, so they compare only between sites with like neighbours, and to about 0.03 electron. A positive imbalance makes Vzz more positive, but uneven p orbitals, which aren't counted, often outweigh it.", "The gradient at Au is less sure than the known error says. Those of linear gold(I) were 11 to 38% too small, and those of square-planar gold(III) up to 1.9 mm/s off, most of all where the measured one is near zero.", "At Y and Zn, a coarser mesh of k-points may change the gradient by up to a quarter, or by 0.04 × 10²¹ V/m² where it is small."]}, "run_times": {"this_property": ["r²SCAN single point with electric field gradients (4 atoms, 12,500 k-points): 87 s on 4 vCPUs (Intel Xeon).", "r²SCAN single point with electric field gradients on a coarser k-mesh as a check (4 atoms, 5,400 k-points): 30 s on 4 vCPUs (Intel Xeon).", "r²SCAN single point (4 atoms, 2,700 k-points): 18 s on 4 vCPUs (Intel Xeon).", "Together these used 9.0 vCPU-minutes."]}}